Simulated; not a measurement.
{"formula": "Y2Pt2Zn15", "space_group": "R-3m", "property": "Bader charges", "method": {"name": "r²SCAN, with Bader's analysis of the density", "program": "our DFT code", "known_error": "In our tests on over 100 crystals, our DFT code's and VASP's mean charges of an element differed by 0.01 e in the median, and by about 0.3 e at most, in perchlorates, where our DFT code's match a calculation with all the electrons."}, "notes": ["Sites are numbered by element in the order of the structure's list, and are given only where an element's atoms differ by 0.05 e or more.", "A Bader charge is not an oxidation state: in a salt it's usually smaller, and in an alloy it also counts how the atoms share the space.", "Our own script averages the atoms' charges, and gives any maximum of the density on a bond between two like atoms of a non-metal or metalloid to those atoms.", "Electrons between the atoms, as in an electride, count as an atom's unless the density has a maximum there.", "The values leave out spin–orbit coupling."], "structure": {"cell": {"a": 8.891, "c": 12.952}, "sites": [["Y", "6c", 0, 0, 0.338], ["Pt", "6c", 0, 0, 0.1131], ["Zn", "9d", 0.5, 0, 0.5], ["Zn", "18f", 0.2864, 0, 0], ["Zn", "18h", 0.1635, 0.8365, 0.4855]], "relaxed_in": "r²SCAN", "starting_structure": "a calculated one from the Alexandria database"}, "values": {"mean_charges_e": {"Y": 1.69, "Pt": -1.07, "Zn": -0.08}, "charges_of_unlike_sites_e": {"Zn1": 0.09, "Zn2": -0.12, "Zn3": -0.13}, "mean_basin_volumes_Å3": {"Y": 16.1, "Pt": 21.1, "Zn": 14.7}}, "ground_state": {"method": "r²SCAN", "program": "our DFT code", "energy_above_hull_meV_per_atom": 26, "magnetic_order": "none"}, "run_times": {"this_property": ["Our DFT code, r²SCAN single point with Bader charges (19 atoms, 400 k-points): 17 s on 16 vCPUs (AMD EPYC)."]}}